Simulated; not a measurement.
{"formula": "Cd4Te3Se", "space_group": "R3m", "property": "effective masses", "method": {"name": "r²SCAN+rVV10 without spin–orbit coupling or phonons, as the bare bands' conductivity masses, averaged over each edge's carriers at 300 K", "program": "The DFT code and BoltzTraP2 26.3.1", "known_error": "In our tests against HSE06 with spin–orbit coupling, r²SCAN's mean masses were 8% off for the electrons of 12 semiconductors and 13% off for the holes of nine, which were mostly too light."}, "notes": ["A carrier's mass is the harmonic mean over directions.", "The distance to the next band is the least at one k-point, among the states within 0.1 eV of the edge.", "Spin–orbit coupling on its heavy atoms can change the masses markedly.", "Spin–orbit coupling splits a degenerate valence top, and can make the holes' density-of-states mass lighter.", "The remaining notes are on the crystal's structure and ground state.", "Without spin–orbit coupling, a narrow gap in r²SCAN+rVV10 of a compound of Sb, Te, Hg or Tl can be too wide as well as too narrow.", "With spin–orbit coupling a gap in r²SCAN+rVV10 is usually too narrow, so it needn't be nearer the real one than the gap without."], "structure": {"cell": {"a": 4.536, "c": 44.43}, "sites": [["Cd", "3a", 0, 0, 0], ["Cd", "3a", 0, 0, 0.2473], ["Cd", "3a", 0, 0, 0.4948], ["Cd", "3a", 0, 0, 0.7424], ["Te", "3a", 0, 0, 0.184], ["Te", "3a", 0, 0, 0.4315], ["Te", "3a", 0, 0, 0.9364], ["Se", "3a", 0, 0, 0.6829]], "relaxed_in": "r²SCAN+rVV10", "starting_structure": "a calculated one from the Alexandria database"}, "values": {"electron_mass_mₑ": 0.11, "electron_masses_by_direction_mₑ": {"in the ab plane": 0.11, "along c": 0.11}, "electron_density_of_states_mass_mₑ": 0.1, "effective_density_of_conduction_states_at_300_K_per_cm3": 7.9e+17, "conduction_bottom_at": "Γ", "distance_to_the_next_conduction_band_eV": 1.22, "hole_mass_mₑ": 0.67, "hole_masses_by_direction_mₑ": {"in the ab plane": 0.48, "along c": 3.6}, "hole_density_of_states_mass_mₑ": 1.4, "effective_density_of_valence_states_at_300_K_per_cm3": 4.1e+19, "valence_top_at": "Γ", "distance_to_the_next_valence_band_eV": 0.0}, "ground_state": {"method": "r²SCAN+rVV10", "program": "dft", "energy_above_hull_meV_per_atom": 14, "magnetic_order": "none"}, "notes_on_the_results": {"notes": ["Two bands meet at the valence top.", "The remaining notes are on the crystal's structure and ground state.", "Another structure of this formula, one from the Materials Project in space group Pmm2, lies 6 meV per atom below the crystal."]}, "run_times": {"this_property": ["r²SCAN+rVV10 single point with band energies, 2 runs (8 atoms, 100 k-points): 9 s (bands at 1 k-point) and 22 s (bands at 30 k-points) on 4 vCPUs (AMD EPYC).", "r²SCAN+rVV10 single point with band energies, 5 runs (8 atoms, 100 k-points): from 13 s (bands at 86 k-points) to 25 s (bands at 320 k-points) on 16 vCPUs (AMD EPYC), summing to 97 s.", "BoltzTraP2, band interpolation and Boltzmann transport (8 atoms, 6 bands, 531 irreducible k-points): 17 s on 4 vCPUs (AMD EPYC).", "Together these used 29 vCPU-minutes."]}}